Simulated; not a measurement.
{"title": "Electromigration barriers: the Rh vacancy on RhSi(001)", "crystal": {"formula": "RhSi", "structure": "MnP type", "space group": "Pnma (62)", "r²SCAN conventional cell's edges in Å, and its angles": [5.544, 3.09, 6.379, 90.0, 90.0, 90.0]}, "face": "An ideal cut, bare and relaxed, with no search for a reconstruction or segregation. It has Si outermost. Of this plane's 4 ideal cuts it's the lowest in r²SCAN, at the exact composition. Those cuts are all between whole layers. A face with only part of its top layer wasn't among them, and can be lower.", "method": "Plane-wave PAW DFT, in a periodic slab of 144 atoms, 8.6 Å thick, with its lowest layers held, about 15 Å of vacuum and a dipole correction, at the perfect crystal's lattice at 0 K, with no spin–orbit coupling or zero-point energy. The learned potential PET-MAD proposed the starting structures, and gives none of the values. Structures and vibrations are r²SCAN's, without spin, with 0.25 eV of Gaussian smearing and k-points about 0.22 Å⁻¹ apart. Energies are single points on an interpolated mesh that is twice as fine, extrapolated from 0.15 eV of smearing to none, each with a search for lower electronic and magnetic states at 0.34 Å⁻¹. PBEsol and RPBE take those structures, scaled to their own volumes of the crystal. The smooth cutoff's middle is 450 eV in r²SCAN and 360 eV in the others. In our usual cell, of 72 sites, the defect came too near its own image, so the whole search was repeated in this wider one. The runs below include every cell's, and our tests of size began from the usual cells. The chemical potentials come from a bulk cell of 96 sites. The vibrations of form 2, form 3 and the saddle of hop 9 were run separately, in 64 minutes on an H100, and aren't among its listed runs.", "lab_check": "This method missed its lab check. The main method differed from 11 measured barriers of a metal's own adatom, on faces of Al, Cu, Ir, Rh and W, by 22% on average (9 too high), and gave no value for 1 more. Our limit for passing is 20%. Vacancies, formation energies and compounds' faces are unchecked.", "our_tests": "In r²SCAN, on pure metals, larger slabs moved 47 defects' easiest barriers on average by 5% of their mean size (0.29 eV at most, and 8 by over 10%), their formation energies by 10% (0.22 eV, and 22), and 39 activation energies by 4% (0.28 eV, and 7). Denser k-points moved barriers and activation energies by under 1% on average, and δD's prefactor by up to twofold. Compounds' faces weren't tested so. A search can miss a lower form or route. ", "about": "As this defect travels it carries 1 Rh atom the other way. A migration barrier is the highest saddle of the lowest route found on which the defect advances without end, over the lowest form that has the same atoms, which needn't lie on that route. How much it carries depends on its number too, so the activation energy adds its formation energy, with atoms taken from or given to the bulk. That is an effective energy at 300 °C, with the chemical potentials that the bulk's single defects set at the exact composition. δD is its number per area in equilibrium, with its vibrations' entropy, times its diffusion coefficient and an atom's volume, on a terrace with no steps or thermal expansion. Neither δD nor the activation energy is given where it forms for under 0.15 eV in this slab, since a face with so cheap a defect wouldn't stay as it was cut. Rates are from classical harmonic transition-state theory, with the forms in equilibrium with each other, and are poor for barriers under about 0.15 eV. All methods use r²SCAN's vibrations of all the free atoms, in which any mode under 0.7 THz counts as that, but for a saddle's unstable one. Diffusion is that of a walk on the listed hops. A hop with no prefactor of its own takes that of r²SCAN's limiting one, and a form with no vibrations of its own takes the entropy of r²SCAN's lowest. The walk's count of parallel paths can be threefold off. The temperatures stand for a working chip, an accelerated test and the hottest step in making its wiring, at zero pressure. The current's force isn't calculated here. Lengths are in Å, volumes in Å³, charges in e and moments in μB. Bader charges are rough, and are left out where the program found their basins unstable.", "search": {"about": "The potential tried hops of near atoms of either element into an empty site, and of two in a chain where one alone fell back. The defect had to stay within about 5 Å across, with at most three further misplaced atoms or empty sites, and no deeper than 1.6 Å. It sought no saddle over 7 eV. r²SCAN screened the likely hops by single points, and refined the lowest routes by climbing-image elastic bands.", "on the potential": {"forms": 66, "elastic bands": 484}, "in r²SCAN": {"single points": 52, "relaxations": 13, "elastic bands": 19}}, "supercell": [[9.2694, -11.0889, 0.0], [9.2694, 11.0889, 0.0], [0.0, 0.0, 24.0]], "top layers of the clean face, in r²SCAN": {"Si": {"mean Bader charge": 0.73}, "Rh": {"mean Bader charge": -0.86}}, "forms, with energies over each method's lowest": [{"form": 1, "energy, eV": {"r²SCAN": 0.0, "PBEsol": 0.0, "RPBE": 0.0}, "in r²SCAN": {"parts": [{"part": "Rh vacancy", "site's depth under the top": 1.3, "neighbours": {"Si": "1 at 1.22, 1 at 1.74, 2 at 2.47, 1 at 2.48", "Rh": "1 at 1.81, 1 at 2.56"}, "neighbours in the perfect cell": {"Si": "2 at 2.37, 1 at 2.41, 2 at 2.48", "Rh": "1 at 2.81, 1 at 2.84"}, "neighbours' mean Bader charges": {"Si": 0.86}}], "other atoms far off any site, with that distance": [["Si", 1.22], ["Rh", 1.22], ["Si"], ["Si", 0.72], ["Si", 0.61]], "structure": {"elements, in order": "Si36Rh24Si36Rh47", "positions": [[10.0419, -6.5634, 6.5], [10.0419, -9.3357, 8.9638], [11.5868, -7.2977, 9.6893], [3.8623, 4.5255, 6.5], [3.8623, 1.7532, 8.9638], [5.4072, 3.7912, 9.6893], [6.9521, -1.0189, 6.5], [6.9521, -3.7912, 8.9638], [8.497, -1.7532, 9.6893], [6.9521, 4.5255, 6.5], [6.9521, 1.7532, 8.9638], [8.497, 3.7912, 9.6893], [16.2215, -1.0189, 6.5], [6.9521, 7.2976, 8.9638], [8.497, 9.3356, 9.6893], [10.0419, -1.0189, 6.5], [10.0419, -3.7912, 8.9638], [11.5868, -1.7532, 9.6893], [10.0419, 4.5255, 6.5], [10.0419, 1.7532, 8.9638], [11.5868, 3.7912, 9.6893], [10.0419, 10.0699, 6.5], [10.0419, 7.2976, 8.9638], [2.3174, -1.7532, 9.6893], [13.1317, -1.0189, 6.5], [13.1317, -3.7912, 8.9638], [14.6766, -1.7532, 9.6893], [13.1317, 4.5255, 6.5], [13.1317, 1.7532, 8.9638], [14.6766, 3.7912, 9.6893], [3.8623, -1.0189, 6.5], [3.8623, -3.7912, 8.9638], [5.4072, -1.7532, 9.6893], [6.9521, -6.5634, 6.5], [16.2215, 1.7532, 8.9638], [8.497, -7.2977, 9.6893], [11.5868, -8.3052, 7.4292], [2.3174, 0.0115, 8.0346], [5.4072, 2.7837, 7.4292], [5.4072, 0.0115, 8.0346], [8.497, -2.7607, 7.4292], [8.497, -5.5329, 8.0346], [8.497, 2.7837, 7.4292], [8.497, 0.0115, 8.0346], [8.497, 8.3281, 7.4292], [8.497, 5.5559, 8.0346], [11.5868, -2.7607, 7.4292], [11.5868, -5.5329, 8.0346], [11.5868, 2.7837, 7.4292], [11.5868, 0.0115, 8.0346], [2.3174, -2.7607, 7.4292], [11.5868, 5.5559, 8.0346], [14.6766, -2.7607, 7.4292], [5.4072, 5.5559, 8.0346], [14.6766, 2.7837, 7.4292], [14.6766, 0.0115, 8.0346], [5.4072, -2.7607, 7.4292], [5.4072, -5.5329, 8.0346], [8.497, -8.3052, 7.4292], [17.7664, 0.0115, 8.0346], [2.2919, 1.0649, 12.0374], [9.946, -6.6261, 12.8203], [10.2855, -9.9701, 14.8761], [5.4261, 1.0756, 12.1554], [3.6804, 4.4538, 12.8107], [3.4264, 1.0167, 14.6983], [8.5077, -4.4931, 12.1504], [7.0867, -1.0216, 12.8774], [7.0379, -3.8614, 15.1597], [8.555, 1.1107, 12.1369], [6.9542, 4.3721, 13.2486], [6.9713, 1.9718, 14.6426], [8.4703, 6.5132, 12.152], [16.1088, -1.1026, 12.857], [6.889, 6.8083, 14.8283], [11.5534, -4.5095, 12.1375], [10.0799, -1.0202, 12.8344], [10.0427, -3.8922, 15.256], [11.6091, 1.0583, 12.1347], [10.2466, 4.5425, 12.8125], [10.2564, 1.701, 15.2604], [11.6162, 6.6244, 12.0157], [9.9225, 9.9392, 12.881], [10.296, 7.7117, 14.7715], [14.6503, -4.5885, 12.1877], [13.1058, -1.0795, 12.826], [12.9589, -3.9233, 15.2167], [14.6586, 1.0352, 12.1549], [13.2162, 4.5421, 12.8367], [13.1473, 1.6415, 15.233], [5.471, -4.4781, 12.109], [3.8647, -1.0088, 12.9777], [3.4197, -3.1608, 14.1291], [8.4513, -10.0944, 12.1943], [6.9999, -6.6326, 12.8967], [16.1693, 1.5861, 15.1596], [0.7264, -0.0444, 10.679], [9.9757, -8.3595, 11.1593], [4.9764, 2.7389, 13.863], [3.8891, -0.0246, 10.6899], [3.8536, 2.7404, 11.1607], [2.1226, 2.7336, 13.6658], [5.5658, 0.0804, 14.305], [6.9851, -5.572, 10.6267], [6.9908, -2.7728, 11.1824], [8.6238, -2.7171, 13.7632], [8.5245, -5.5003, 14.3353], [6.9831, 0.0069, 10.6641], [6.9739, 2.7838, 11.2982], [8.8883, 2.8752, 13.8105], [8.6318, 0.1489, 14.3031], [6.9238, 5.5187, 10.6791], [6.9166, 8.2719, 11.1638], [8.3764, 11.0449, 14.3786], [8.8239, 5.6444, 14.3227], [10.0228, -5.5762, 10.6105], [10.0567, -2.7929, 11.1798], [11.555, -2.7392, 13.7689], [11.4478, -5.5373, 14.3064], [10.0523, -0.0149, 10.6163], [10.0902, 2.7679, 11.1812], [11.7728, 2.8487, 13.7364], [11.619, 0.0478, 14.3076], [10.0177, 5.5241, 10.6137], [10.009, 8.272, 11.2038], [-0.9791, -2.7984, 13.719], [11.7205, 5.8109, 14.2115], [13.1152, -5.5832, 10.6277], [13.1191, -2.822, 11.184], [14.5314, -2.8257, 13.8099], [5.093, 5.4857, 14.3684], [13.1311, -0.0297, 10.6146], [13.1571, 2.7624, 11.1814], [14.6879, 2.7936, 13.8], [14.5952, -0.0053, 14.3251], [13.2016, 5.5427, 10.6037], [3.8542, -2.7704, 11.2785], [5.6414, -2.7186, 13.7438], [5.5064, -5.4595, 14.2354], [16.1992, -0.0342, 10.6409], [16.217, 2.7323, 11.206], [8.4674, -8.3643, 13.829], [20.656, -1.1643, 14.6266]]}}}, {"form": 2, "energy, eV": {"r²SCAN": 0.03, "PBEsol": 0.1, "RPBE": 0.11}, "in r²SCAN": {"parts": [{"part": "Si vacancy", "site's depth under the top": 0.0}, {"part": "Rh vacancy", "site's depth under the top": 0.8}, {"part": "Si adatom", "height over the top": 0.15, "straight beneath": "no atom", "neighbours": {"Rh": "1 at 2.34, 1 at 2.38, 1 at 2.41, 1 at 2.44", "Si": "1 at 2.59"}}], "the parts' distances from each other": [2.36, 2.32, 4.22], "other atoms far off any site, with that distance": [["Si", 0.61]], "its vibrations' entropy over form 1's, in k": -1.1, "its share of these defects at 300 °C": 0.12}}, {"form": 3, "energy, eV": {"r²SCAN": 0.14, "PBEsol": 0.22, "RPBE": 0.21}, "in r²SCAN": {"parts": [{"part": "Si vacancy", "site's depth under the top": 0.0}, {"part": "Rh vacancy", "site's depth under the top": 0.8}, {"part": "Si adatom", "height over the top": 0.13, "straight beneath": "no atom", "neighbours": {"Rh": "1 at 2.37, 1 at 2.40, 1 at 2.43, 1 at 2.44", "Si": "1 at 2.56"}}], "the parts' distances from each other": [2.36, 2.33, 4.32], "other atoms far off any site, with that distance": [["Si", 0.73], ["Si", 0.62]], "its vibrations' entropy over form 1's, in k": 1.5, "its share of these defects at 300 °C": 0.18}}, {"form": 4, "energy, eV": {"r²SCAN": 0.26}, "in r²SCAN": {"parts": [{"part": "Rh vacancy", "site's depth under the top": 1.3}], "other atoms far off any site, with that distance": [["Si", 1.35], ["Rh", 0.86], ["Si", 0.68]]}}, {"form": 5, "energy, eV": {"r²SCAN": 0.28, "PBEsol": 0.33, "RPBE": 0.33}, "in r²SCAN": {"parts": [{"part": "Si vacancy", "site's depth under the top": 0.0}, {"part": "Rh vacancy", "site's depth under the top": 0.8}, {"part": "Si adatom", "height over the top": 0.15, "straight beneath": "no atom", "neighbours": {"Rh": "1 at 2.32, 1 at 2.38, 1 at 2.43, 1 at 2.50", "Si": "1 at 2.62"}}], "the parts' distances from each other": [2.36, 2.21, 4.14], "other atoms far off any site, with that distance": [["Si", 0.63]]}}, {"form": 6, "energy, eV": {"r²SCAN": 0.29, "PBEsol": 0.35, "RPBE": 0.34}, "in r²SCAN": {"parts": [{"part": "Rh vacancy", "site's depth under the top": 1.3}], "other atoms far off any site, with that distance": [["Si", 1.35], ["Rh", 0.79], ["Si", 0.63]]}}, {"form": 7, "energy, eV": {"r²SCAN": 0.45, "PBEsol": 0.41, "RPBE": 0.45}, "in r²SCAN": {"parts": [{"part": "Rh vacancy", "site's depth under the top": 0.8}], "other atoms far off any site, with that distance": [["Si", 0.69], ["Si", 0.69], ["Si", 0.62]]}}, {"form": 8, "energy, eV": {"r²SCAN": 0.46, "PBEsol": 0.52, "RPBE": 0.51}, "in r²SCAN": {"parts": [{"part": "Rh vacancy", "site's depth under the top": 1.3}], "other atoms far off any site, with that distance": [["Si", 1.54], ["Rh", 1.12], ["Si", 0.67]]}}, {"form": 9, "energy, eV": {"r²SCAN": 0.64, "PBEsol": 0.58, "RPBE": 0.62}, "in r²SCAN": {"parts": [{"part": "Rh vacancy", "site's depth under the top": 0.8}], "other atoms far off any site, with that distance": [["Si", 0.87]]}}], "hops, with energies likewise": [{"hop": 1, "from form": 3, "to form": 2, "moves": ["Si goes 0.51 Å"], "saddle, eV": {"r²SCAN": 0.16, "PBEsol": 0.23, "RPBE": 0.23}}, {"hop": 2, "from form": 1, "to form": 1, "moves": ["Si goes 0.7 Å, from Si's site to off the sites", "Si goes 0.7 Å, from off the sites to Si's site", "Si goes 0.65 Å", "Si goes 0.65 Å", "Si goes 0.53 Å"], "saddle, eV": {"PBEsol": 0.29, "RPBE": 0.24}}, {"hop": 3, "from form": 1, "to form": 4, "moves": ["Rh goes 0.93 Å, from off the sites to Rh's site", "Si goes 0.82 Å", "Si goes 0.74 Å"], "saddle, eV": {"r²SCAN": 0.34, "PBEsol": 0.33, "RPBE": 0.34}}, {"hop": 4, "from form": 2, "to form": 5, "moves": ["Rh goes 0.69 Å", "Si goes 0.66 Å", "Si goes 0.64 Å"], "saddle, eV": {"r²SCAN": 0.39, "PBEsol": 0.44, "RPBE": 0.44}}, {"hop": 5, "from form": 6, "to form": 1, "moves": ["Si goes 0.98 Å, from Si's site to off the sites", "Rh goes 0.86 Å, from Rh's site to off the sites", "Si goes 0.81 Å, from off the sites to Si's site"], "saddle, eV": {"r²SCAN": 0.4, "PBEsol": 0.39, "RPBE": 0.38}}, {"hop": 6, "from form": 8, "to form": 6, "moves": ["Si goes 0.69 Å", "Si goes 0.56 Å", "Rh goes 0.55 Å", "Rh goes 0.51 Å"], "saddle, eV": {"r²SCAN": 0.57, "PBEsol": 0.63, "RPBE": 0.61}, "note": "To within 0.15 Å, its saddle is also that of hop 7, and they share its rate in the diffusion."}, {"hop": 7, "from form": 8, "to form": 4, "moves": ["Si goes 0.76 Å", "Rh goes 0.73 Å", "Si goes 0.6 Å"], "saddle, eV": {"r²SCAN": 0.57, "PBEsol": 0.63, "RPBE": 0.61}, "note": "To within 0.15 Å, its saddle is also that of hop 6, and they share its rate in the diffusion."}, {"hop": 8, "from form": 7, "to form": 9, "moves": ["Si goes 0.72 Å", "Si goes 0.65 Å", "Rh goes 0.55 Å", "Rh goes 0.53 Å"], "saddle, eV": {"r²SCAN": 0.72, "PBEsol": 0.66, "RPBE": 0.7}}, {"hop": 9, "from form": 3, "to form": 3, "moves": ["Rh goes 3.09 Å, from Rh's site to Rh's site", "Si goes 0.66 Å", "Si goes 0.66 Å"], "saddle, eV": {"r²SCAN": 0.74, "PBEsol": 0.72, "RPBE": 0.68}, "r²SCAN Vineyard prefactor from form 1, THz": 41.0}, {"hop": 10, "from form": 3, "to form": 8, "moves": ["Rh goes 2.05 Å, from Rh's site to off the sites"], "r²SCAN Vineyard prefactor from form 1, THz": 5.0}, {"hop": 11, "from form": 1, "to form": 9, "moves": ["Rh goes 1.84 Å, from off the sites to Rh's site", "Si swings aside and back"], "saddle, eV": {"r²SCAN": 0.93, "PBEsol": 0.93, "RPBE": 0.86}}, {"hop": 12, "from form": 7, "to form": 5, "moves": ["Si goes 2.66 Å, from Si's site to off the sites"], "saddle, eV": {"r²SCAN": 1.11, "PBEsol": 1.17, "RPBE": 1.1}, "r²SCAN Vineyard prefactor from form 1, THz": 5.5}], "directions": {"along [010]": {"the hops in one period of r²SCAN's route, each in some orientation and sense": [10, 6, 5, 3, 7, 10, 9], "limiting hop": {"r²SCAN": 10, "PBEsol": 10, "RPBE": 10}, "rates": {"r²SCAN unstable mode, i THz": 2.0, "r²SCAN Vineyard prefactor from form 1, in the fixed cell, THz": 5.0, "log10 of the passages over one such saddle each way, per second, over the number of defects in the lowest form": {"100 °C": {"r²SCAN": 1.3, "PBEsol": 1.5, "RPBE": 1.6, "spread": 0.3}, "300 °C": {"r²SCAN": 5.3, "PBEsol": 5.4, "RPBE": 5.5, "spread": 0.2}, "400 °C": {"r²SCAN": 6.4, "PBEsol": 6.5, "RPBE": 6.5, "spread": 0.1}}}, "log10 of the defect's own diffusion coefficient at 300 °C, in cm²/s": {"r²SCAN": -10.5, "PBEsol": -10.3, "RPBE": -10.2}, "limiting saddle, in r²SCAN": {"moving atoms": [{"element": "Rh", "off the straight line": 0.58, "neighbours": {"Si": "1 at 2.22, 1 at 2.33, 1 at 2.38, 1 at 2.72", "Rh": "1 at 2.71, 1 at 2.86"}, "Bader charge": -0.93}], "structure": {"elements, in order": "Si36Rh24Si36Rh47", "positions": [[10.0419, -6.5634, 6.5], [10.0419, -9.3357, 8.9638], [11.5868, -7.2977, 9.6893], [3.8623, 4.5255, 6.5], [3.8623, 1.7532, 8.9638], [5.4072, 3.7912, 9.6893], [6.9521, -1.0189, 6.5], [6.9521, -3.7912, 8.9638], [8.497, -1.7532, 9.6893], [6.9521, 4.5255, 6.5], [6.9521, 1.7532, 8.9638], [8.497, 3.7912, 9.6893], [16.2215, -1.0189, 6.5], [6.9521, 7.2976, 8.9638], [8.497, 9.3356, 9.6893], [10.0419, -1.0189, 6.5], [10.0419, -3.7912, 8.9638], [11.5868, -1.7532, 9.6893], [10.0419, 4.5255, 6.5], [10.0419, 1.7532, 8.9638], [11.5868, 3.7912, 9.6893], [10.0419, 10.0699, 6.5], [10.0419, 7.2976, 8.9638], [2.3174, -1.7532, 9.6893], [13.1317, -1.0189, 6.5], [13.1317, -3.7912, 8.9638], [14.6766, -1.7532, 9.6893], [13.1317, 4.5255, 6.5], [13.1317, 1.7532, 8.9638], [14.6766, 3.7912, 9.6893], [3.8623, -1.0189, 6.5], [3.8623, -3.7912, 8.9638], [5.4072, -1.7532, 9.6893], [6.9521, -6.5634, 6.5], [16.2215, 1.7532, 8.9638], [8.497, -7.2977, 9.6893], [11.5868, -8.3052, 7.4292], [2.3174, 0.0115, 8.0346], [5.4072, 2.7837, 7.4292], [5.4072, 0.0115, 8.0346], [8.497, -2.7607, 7.4292], [8.497, -5.5329, 8.0346], [8.497, 2.7837, 7.4292], [8.497, 0.0115, 8.0346], [8.497, 8.3281, 7.4292], [8.497, 5.5559, 8.0346], [11.5868, -2.7607, 7.4292], [11.5868, -5.5329, 8.0346], [11.5868, 2.7837, 7.4292], [11.5868, 0.0115, 8.0346], [2.3174, -2.7607, 7.4292], [11.5868, 5.5559, 8.0346], [14.6766, -2.7607, 7.4292], [5.4072, 5.5559, 8.0346], [14.6766, 2.7837, 7.4292], [14.6766, 0.0115, 8.0346], [5.4072, -2.7607, 7.4292], [5.4072, -5.5329, 8.0346], [8.497, -8.3052, 7.4292], [17.7664, 0.0115, 8.0346], [2.3807, 1.0029, 12.1855], [10.1173, -6.6143, 12.8186], [10.189, -9.7409, 15.002], [5.4586, 1.0742, 12.1458], [3.894, 4.5014, 12.8687], [4.0743, 1.6525, 15.1939], [8.4877, -4.5818, 12.176], [7.0114, -1.0921, 12.8113], [6.9734, -4.054, 15.1267], [8.4825, 1.065, 12.1333], [7.1212, 4.6845, 12.9384], [6.9993, 1.6669, 15.2364], [8.4887, 6.5654, 11.9503], [16.2166, -1.1104, 12.84], [6.8177, 9.3315, 15.233], [11.5817, -4.5143, 12.1539], [9.9668, -1.0669, 12.8223], [10.0353, -3.9678, 15.2038], [11.5308, 1.0586, 12.1536], [9.8701, 4.5806, 12.8921], [9.936, 1.6554, 15.197], [11.6114, 6.6233, 12.0983], [10.1108, 10.0952, 13.066], [9.8213, 7.3691, 14.2736], [14.6637, -4.4532, 12.1748], [13.0273, -1.0005, 12.8759], [13.0074, -3.9394, 15.1665], [14.6237, 1.0315, 12.1386], [13.0312, 4.5164, 12.8321], [12.9226, 1.6045, 15.1672], [5.4389, -4.5787, 12.1683], [4.047, -1.068, 12.8052], [3.9428, -3.9221, 15.154], [8.5281, -10.0989, 12.171], [6.9601, -6.7452, 12.9896], [16.1917, 1.9642, 14.6688], [0.8137, -0.0281, 10.686], [10.0841, -8.3655, 11.1706], [5.5288, 2.8494, 13.7979], [3.8981, -0.0305, 10.6256], [3.8914, 2.7402, 11.1995], [2.5286, 2.7505, 13.8146], [5.5647, 0.0263, 14.3029], [6.9574, -5.5961, 10.6327], [6.9735, -2.8336, 11.1734], [8.4907, -2.7977, 13.7848], [8.5535, -5.5975, 14.3471], [6.9599, -0.0274, 10.6069], [6.9521, 2.7827, 11.1911], [8.4477, 2.8474, 13.7118], [8.4657, 0.0316, 14.3209], [6.8575, 5.5369, 10.5848], [6.9168, 8.2909, 11.2068], [8.2757, 11.1044, 14.4213], [7.6428, 7.5625, 13.8798], [10.0441, -5.5854, 10.6216], [10.0183, -2.8208, 11.1759], [11.4299, -2.7613, 13.7754], [11.5617, -5.5675, 14.3377], [10.0185, -0.0241, 10.6129], [10.0217, 2.7743, 11.187], [11.3684, 2.8303, 13.786], [11.4409, 0.0121, 14.3298], [10.1112, 5.5475, 10.5996], [10.0637, 8.3278, 11.2646], [2.562, -2.7167, 13.7636], [11.5336, 5.6439, 14.243], [13.126, -5.5719, 10.6378], [13.0998, -2.7936, 11.1911], [14.3425, -2.6685, 13.8506], [5.3661, 5.6088, 14.2262], [13.0939, -0.0242, 10.6377], [13.0859, 2.7444, 11.1774], [14.2956, 2.7743, 13.7761], [14.6245, 0.055, 14.3743], [13.1509, 5.5113, 10.6235], [3.9141, -2.8127, 11.1724], [5.5303, -2.7942, 13.7619], [5.3521, -5.5904, 14.328], [16.2179, -0.0179, 10.6528], [16.2243, 2.7236, 11.2453], [8.8642, -8.35, 13.7819], [21.1785, -0.0165, 14.3658]]}}}, "across [010]": {"the hops in one period of r²SCAN's route, each in some orientation and sense": [12, 4, 1, 10, 7, 3, 11, 8], "limiting hop": {"r²SCAN": 12, "PBEsol": 12, "RPBE": 12}, "migration barrier, eV": {"r²SCAN": 1.11, "PBEsol": 1.17, "RPBE": 1.1, "spread": "0.07 eV, or 6% of their mean size"}, "rates": {"r²SCAN unstable mode, i THz": 3.8, "r²SCAN Vineyard prefactor from form 1, in the fixed cell, THz": 5.5, "log10 of the passages over one such saddle each way, per second, over the number of defects in the lowest form": {"100 °C": {"r²SCAN": -2.3, "PBEsol": -3.0, "RPBE": -2.1, "spread": 0.9}, "300 °C": {"r²SCAN": 2.9, "PBEsol": 2.5, "RPBE": 3.1, "spread": 0.6}, "400 °C": {"r²SCAN": 4.4, "PBEsol": 4.0, "RPBE": 4.5, "spread": 0.5}}}, "log10 of the defect's own diffusion coefficient at 300 °C, in cm²/s": {"r²SCAN": -11.7, "PBEsol": -12.1, "RPBE": -11.5}, "limiting saddle, in r²SCAN": {"moving atoms": [{"element": "Si", "neighbours": {"Rh": "2 at 2.22", "Si": "1 at 2.68"}, "Bader charge": 1.0}], "structure": {"elements, in order": "Si36Rh24Si36Rh47", "positions": [[10.0419, -6.5634, 6.5], [10.0419, -9.3357, 8.9638], [11.5868, -7.2977, 9.6893], [3.8623, 4.5255, 6.5], [3.8623, 1.7532, 8.9638], [5.4072, 3.7912, 9.6893], [6.9521, -1.0189, 6.5], [6.9521, -3.7912, 8.9638], [8.497, -1.7532, 9.6893], [6.9521, 4.5255, 6.5], [6.9521, 1.7532, 8.9638], [8.497, 3.7912, 9.6893], [16.2215, -1.0189, 6.5], [6.9521, 7.2976, 8.9638], [8.497, 9.3356, 9.6893], [10.0419, -1.0189, 6.5], [10.0419, -3.7912, 8.9638], [11.5868, -1.7532, 9.6893], [10.0419, 4.5255, 6.5], [10.0419, 1.7532, 8.9638], [11.5868, 3.7912, 9.6893], [10.0419, 10.0699, 6.5], [10.0419, 7.2976, 8.9638], [2.3174, -1.7532, 9.6893], [13.1317, -1.0189, 6.5], [13.1317, -3.7912, 8.9638], [14.6766, -1.7532, 9.6893], [13.1317, 4.5255, 6.5], [13.1317, 1.7532, 8.9638], [14.6766, 3.7912, 9.6893], [3.8623, -1.0189, 6.5], [3.8623, -3.7912, 8.9638], [5.4072, -1.7532, 9.6893], [6.9521, -6.5634, 6.5], [16.2215, 1.7532, 8.9638], [8.497, -7.2977, 9.6893], [11.5868, -8.3052, 7.4292], [2.3174, 0.0115, 8.0346], [5.4072, 2.7837, 7.4292], [5.4072, 0.0115, 8.0346], [8.497, -2.7607, 7.4292], [8.497, -5.5329, 8.0346], [8.497, 2.7837, 7.4292], [8.497, 0.0115, 8.0346], [8.497, 8.3281, 7.4292], [8.497, 5.5559, 8.0346], [11.5868, -2.7607, 7.4292], [11.5868, -5.5329, 8.0346], [11.5868, 2.7837, 7.4292], [11.5868, 0.0115, 8.0346], [2.3174, -2.7607, 7.4292], [11.5868, 5.5559, 8.0346], [14.6766, -2.7607, 7.4292], [5.4072, 5.5559, 8.0346], [14.6766, 2.7837, 7.4292], [14.6766, 0.0115, 8.0346], [5.4072, -2.7607, 7.4292], [5.4072, -5.5329, 8.0346], [8.497, -8.3052, 7.4292], [17.7664, 0.0115, 8.0346], [2.3543, 1.0262, 12.1433], [10.0581, -6.6157, 12.9298], [10.0446, -8.4958, 14.8344], [5.4372, 0.9602, 12.1666], [4.0212, 4.4912, 12.8197], [3.8196, 1.3279, 14.9445], [8.5296, -4.548, 12.1296], [6.9955, -1.2373, 12.9721], [6.8876, -3.6774, 14.5296], [8.4931, 0.9705, 12.1688], [7.0097, 4.4495, 12.8347], [7.0257, 1.5112, 15.1259], [8.5081, 6.6086, 12.1571], [16.1935, -1.029, 12.8764], [6.9913, 7.1657, 15.1484], [11.6277, -4.5747, 12.1634], [10.133, -1.0798, 12.8142], [10.1995, -4.077, 15.1243], [11.5859, 1.0178, 12.1379], [10.0242, 4.4729, 12.8197], [10.066, 1.5728, 15.1976], [11.5433, 6.5958, 12.1415], [10.1494, 10.1662, 12.91], [10.0075, 7.1662, 15.2228], [14.7192, -4.5134, 12.1476], [13.1163, -1.0775, 12.8151], [13.2241, -3.999, 15.1705], [14.6525, 1.0397, 12.1551], [13.0285, 4.4985, 12.8356], [13.0429, 1.6063, 15.2073], [5.3119, -4.4793, 12.1165], [3.6186, -0.9589, 12.922], [3.6304, -3.8955, 15.2318], [8.4754, -10.0133, 12.1522], [6.7973, -6.5389, 12.8724], [16.0472, 1.5837, 15.136], [0.7419, 0.0169, 10.6318], [10.0305, -8.3238, 11.2612], [11.9509, -8.3256, 13.7021], [3.9008, -0.0189, 10.6093], [3.9338, 2.7372, 11.1598], [5.5886, 2.7254, 13.7742], [5.4689, -0.0772, 14.3184], [6.9171, -5.5503, 10.6568], [6.944, -2.826, 11.2411], [8.8457, -2.8085, 13.7823], [8.444, -5.5197, 14.3086], [6.9659, -0.0574, 10.6347], [6.9822, 2.7093, 11.1764], [8.5545, 2.7545, 13.788], [8.5733, -0.0543, 14.329], [6.9814, 5.5147, 10.6215], [6.9616, 8.2958, 11.2068], [8.4863, 8.3718, 13.8203], [8.5228, 5.5511, 14.3137], [10.0661, -5.582, 10.6348], [10.0906, -2.8293, 11.1681], [11.7617, -2.8215, 13.7784], [11.7231, -5.6251, 14.3445], [10.0377, -0.0435, 10.6158], [10.0324, 2.7212, 11.1787], [11.5206, 2.7662, 13.7678], [11.5815, -0.0219, 14.3336], [10.0237, 5.518, 10.6124], [10.02, 8.3243, 11.1878], [2.1192, -2.7386, 13.7201], [11.4988, 5.5424, 14.3258], [13.1713, -5.5751, 10.6185], [13.1531, -2.8192, 11.1741], [14.7169, -2.7606, 13.7873], [5.5181, 5.5297, 14.3363], [13.1352, -0.0343, 10.6107], [13.1066, 2.7364, 11.1818], [14.4614, 2.7992, 13.7845], [14.5665, -0.0109, 14.3233], [13.0826, 5.5143, 10.609], [3.8027, -2.7819, 11.1807], [4.9779, -2.7355, 13.773], [5.2405, -5.4588, 14.3071], [16.2146, -0.0195, 10.6416], [16.1705, 2.7642, 11.1822], [8.1096, -8.252, 13.7815], [17.7038, 0.0429, 14.23]]}}}}, "in a cell of 72 sites, which isn't used": {"effective formation energy, eV": {"r²SCAN": 0.04, "PBEsol": 0.17, "RPBE": -0.03}, "migration barrier, eV": {"along [010]": {"PBEsol": 0.91, "RPBE": 0.93}, "across [010]": {"PBEsol": 1.11}}}, "in a cell of 96 sites, which isn't used": {"effective formation energy, eV": {"r²SCAN": -0.09, "PBEsol": 0.08, "RPBE": -0.08}, "migration barrier, eV": {"along [010]": {"PBEsol": 0.74, "RPBE": 0.72}, "across [010]": {"PBEsol": 1.03, "RPBE": 0.96}}}, "for reference, copper's vacancy on (111), calculated alike": {"migration barrier, eV": {"r²SCAN": 0.74, "PBEsol": 0.75, "RPBE": 0.63}, "activation energy, with its formation, eV": {"r²SCAN": 1.61, "PBEsol": 1.68, "RPBE": 1.35}}, "doubts": ["No wider cell was run, for its cost.", "In r²SCAN the Rh vacancy on (001) forms for under 0.15 eV, so in equilibrium this face wouldn't stay as it was cut.", "In r²SCAN the Si vacancy on (001) forms for under 0.15 eV, so in equilibrium this face wouldn't stay as it was cut.", "Some of these results are doubtful; see the notes after them."], "notes_on_the_results": {"doubts": ["The potential's search left paths untried or unsettled that might be lower.", "Its lowest form, or one on its route, disturbs atoms half a cell apart, and so feels its own image. A larger cell could change its energies by more than in our tests. ", "From r²SCAN with 96 sites to r²SCAN with the 144 that are used, its effective formation energy goes from -0.09 to -0.31 eV. That may come from the cell, or from a form or route that one search missed.", "In r²SCAN the Si adatom on (001) forms for under 0.15 eV, so in equilibrium this face wouldn't stay as it was cut."]}, "run_times": ["r²SCAN relaxation of the crystal, and its stresses in each functional, in the DFT code (8 atoms): 112 s on 16 vCPUs (AMD EPYC).", "r²SCAN relaxation of the clean face in the DFT code (12 atoms): 10 s on 16 vCPUs (AMD EPYC).", "r²SCAN relaxation, 16 runs (71 to 95 atoms): 39 to 263 s each on 16 vCPUs (AMD EPYC, Intel Xeon, Intel Xeon 6975P-C).", "r²SCAN single point, with a search for lower electronic states, in the DFT code, 24 runs (72 to 144 atoms): 22 to 84 s each on one H100.", "PBEsol single point, with a search for lower electronic states, in the DFT code, 24 runs (72 to 144 atoms): 14 to 32 s each on one H100.", "RPBE single point, with a search for lower electronic states, in the DFT code, 24 runs (72 to 144 atoms): 17 to 32 s each on one H100.", "r²SCAN vibrations in the DFT code, 3 runs (72 to 144 atoms): 47 to 87 s each on one H100.", "search for forms and paths on a learned potential, 3 runs (71 to 143 atoms): 1,828 to 10,444 s each on 16 vCPUs (AMD EPYC).", "r²SCAN single points on proposed structures in the DFT code, 15 runs (71 to 143 atoms): 16 to 24 s each on one H100.", "r²SCAN single points on proposed structures in the DFT code, 11 runs (71 to 143 atoms): 95 to 433 s each on 16 vCPUs (AMD EPYC, AMD EPYC 9755, Intel Xeon).", "r²SCAN climbing-image elastic band in the DFT code, 18 runs (71 to 143 atoms): 427 to 3,940 s each on 16 vCPUs (AMD EPYC, AMD EPYC 9755, AMD EPYC 9R45, Intel Xeon).", "r²SCAN single point, with a search for lower electronic states, in the DFT code, 32 runs (71 to 95 atoms): 185 to 1,616 s each on 16 vCPUs (AMD EPYC, AMD EPYC 9R45, Intel Xeon, Intel Xeon 6975P-C, Intel Xeon Platinum 8488C).", "PBEsol single point, with a search for lower electronic states, in the DFT code, 32 runs (71 to 95 atoms): 77 to 494 s each on 16 vCPUs (AMD EPYC, AMD EPYC 9755, Intel Xeon, Intel Xeon 6975P-C).", "RPBE single point, with a search for lower electronic states, in the DFT code, 32 runs (71 to 95 atoms): 66 to 769 s each on 16 vCPUs (AMD EPYC, AMD EPYC 9R45, Intel Xeon, Intel Xeon 6975P-C, Intel Xeon Platinum 8488C).", "r²SCAN vibrations, for some of the atoms, in the DFT code, 4 runs (71 atoms): 4,835 to 8,347 s each on 16 vCPUs (Intel Xeon, Intel Xeon 6975P-C).", "r²SCAN vibrations, for some of the atoms, in the DFT code, 38 runs (71 to 143 atoms): 96 to 236 s each on one H100.", "r²SCAN relaxation, 27 runs (95 to 144 atoms): 9 to 21 s each on one H100.", "r²SCAN climbing-image elastic band in the DFT code, 28 runs (95 to 143 atoms): 24 to 94 s each on one H100.", "search for forms and paths on a learned potential (143 atoms): 4,731 s on 32 vCPUs (AMD EPYC)."]}